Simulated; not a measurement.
{"formula": "PCl3", "space_group": "Pnma", "property": "spin–orbit splittings at the band edges", "method": {"name": "r²SCAN with spin–orbit coupling", "program": "dft", "known_error": "In our tests on 11 semiconductors with no atom heavier than tellurium, r²SCAN's split-off energies were typically 5% under the measured ones (in Carrier and Wei, arXiv:cond-mat/0403409), while its gaps are usually too narrow, and its spin splittings have had only one test against measurement (Sakano et al., arXiv:1205.3005)."}, "notes": ["The bands, and so the gap, were made self-consistent with spin–orbit coupling, with no atom moved.", "The crystal has an inversion, which with time reversal keeps every level twofold, so no band's spins are split.", "Coordinates of k are in the reciprocal axes of the conventional cell.", "The remaining notes are on the crystal's structure and ground state.", "In a crystal of molecules, the gap in r²SCAN+rVV10 was typically 35 to 45% narrower than by G₀W₀ in our tests."], "structure": {"cell": {"a": 7.79, "b": 9.331, "c": 6.063}, "sites": [["P", "4c", 0.0133, 0.25, 0.0744], ["Cl", "4c", 0.1994, 0.25, 0.8329], ["Cl", "8d", 0.096, 0.0805, 0.2646]], "relaxed_in": "r²SCAN+rVV10", "starting_structure": "a calculated one from the Materials Project"}, "values": {"r²SCAN_gap_without_the_coupling_eV": 4.04, "r²SCAN_gap_with_the_coupling_eV": 4.04, "valence_top_at": "near k = (0, 0.25, 0)", "conduction_bottom_at": "zone-boundary point k = (0, 0.5, 0.5)", "valence_spin_splitting_meV": 0, "valence_spin_splitting_coefficient_α_eV_Å": 0, "conduction_spin_splitting_meV": 0, "conduction_spin_splitting_coefficient_α_eV_Å": 0}, "ground_state": {"method": "r²SCAN+rVV10", "program": "dft", "energy_above_hull_meV_per_atom": 0, "magnetic_order": "none"}, "notes_on_the_results": {"notes": ["Without the coupling, neither edge is a threefold level that lies clear of the other bands, so no split-off energy is given."]}, "run_times": {"this_property": ["r²SCAN single point, 2 runs (16 atoms): 8 s (24 k-points) and 14 s (90 k-points) on 4 vCPUs (AMD EPYC).", "r²SCAN single point with band energies (16 atoms, 24 k-points, bands at 58 k-points): 8 s on 16 vCPUs (AMD EPYC).", "r²SCAN single point with band energies, 2 runs (16 atoms, 24 k-points): 10 s (bands at 10 k-points) and 14 s (bands at 19 k-points) on 4 vCPUs (AMD EPYC).", "r²SCAN+SOC single point with band energies (16 atoms, 24 k-points, with a search for the band edges over many further k-points): 13 s on 16 vCPUs (AMD EPYC).", "Together these used 8.7 vCPU-minutes."]}}